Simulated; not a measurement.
{"formula": "Ba4As2O", "space_group": "I4/mmm", "property": "surface energy and band edges", "of": {"face": "(1 0 1)", "termination": "half a plane of BaO, with Ba at 0.86 Å beneath it as cut"}, "method": {"name": "r²SCAN+rVV10 on a slab, with HSE06 for the band edges that are marked so", "program": "dft", "known_error": "In our tests on ten faces, ionisation energies were on average 0.4 eV off in HSE06 and 0.8 in r²SCAN, and up to 1.1 and 1.7 too low (MgO), and seven faces' affinities 0.3 and 0.4 eV off on average, and up to 0.9 and 1.2; the surface energy is untested."}, "notes": ["The cut leaves half of one plane on each side, and a face that ends in a whole plane can have very different values.", "The cut breaks 13.0 Ba–As (3.47 to 3.69 Å) and 4.3 Ba–O (2.57 to 3.02 Å) bonds per nm², for the two new faces together.", "The slab is bare and stoichiometric. A learned potential (PET-OMat) chose its cut and starting positions, from which r²SCAN+rVV10 relaxed it, with its middle held. A reconstruction may have been missed."], "caution": "The crystal's structure or ground state is in some doubt; see the notes after the results.", "structure": {"cell": {"a": 5.135, "c": 17.232}, "sites": [["Ba", "4c", 0, 0.5, 0], ["Ba", "4e", 0, 0, 0.1751], ["As", "4e", 0, 0, 0.3641], ["O", "2a", 0, 0, 0]], "relaxed_in": "r²SCAN+rVV10", "starting_structure": "a calculated one from the Materials Project", "slab": {"atoms": 70, "thickness_A": 24.6, "surface_cell": {"a": 5.14, "b": 17.98, "gamma": 90.0}}}, "values": {"surface_energy_J_per_m2": 0.58, "ionisation_energy_eV": 2.22, "electron_affinity_eV": 1.28, "ionisation_energy_hse06_eV": 2.31, "electron_affinity_hse06_eV": 1.08, "gap_at_face_eV": 0.93, "tensile_surface_stress_averaged_over_directions_N_per_m": 0.5, "outer_atoms_move_out_from_slab_middle_A": {"Ba": -0.02, "O": -0.15}}, "ground_state": {"method": "r²SCAN+rVV10", "program": "dft", "energy_above_hull_meV_per_atom": 0, "magnetic_order": "none"}, "notes_on_the_results": {"notes": ["Another cut of this face gives 0.56 J/m², as the mean of its two sides.", "The remaining notes are on the crystal's structure and ground state.", "At its size, the gap in r²SCAN+rVV10 is typically 20 to 40% too narrow, by our tests, and can be under half the real one."]}, "run_times": {"this_property": ["The learned potential PET-OMat, first guess at the structure, which DFT may not use (7 atoms): 11 s on 4 vCPUs (AMD EPYC).", "The learned potential PET-OMat, screening and relaxations of candidate slabs, 4 runs (at most 128 atoms): from 27 s (1 face) to 4.2 min (14 faces) on 16 vCPUs, summing to 6.2 min.", "r²SCAN+rVV10 relaxation in a fixed cell, 7 runs (cell with vacuum): from 11 s (14 atoms, 25 k-points, 5 steps) to 2.8 min (70 atoms, 10 k-points, 10 steps) on 16 vCPUs (AMD EPYC), summing to 7.9 min.", "r²SCAN+rVV10 single point, 6 runs: from 14 s (7 atoms, 144 k-points) to 40 s (21 atoms, 8 k-points, cell with vacuum) on 4 vCPUs (AMD EPYC), summing to 2.0 min.", "r²SCAN+rVV10 single point, 9 runs: from 9 s (21 atoms, 36 k-points, cell with vacuum) to 1.9 min (70 atoms, 12 k-points, cell with vacuum) on 16 vCPUs (AMD EPYC), summing to 5.8 min.", "r²SCAN+rVV10 single point with band energies, 3 runs (cell with vacuum): from 21 s (21 atoms, 36 k-points, bands at 17 k-points) to 2.7 min (70 atoms, 12 k-points, bands at 18 k-points) on 16 vCPUs (AMD EPYC), summing to 4.5 min.", "r²SCAN+rVV10 single point with band energies, 2 runs (7 atoms, bands at 1 k-point): 6 s (64 k-points) and 10 s (147 k-points) on 4 vCPUs (AMD EPYC).", "HSE06 single point with band energies (7 atoms, 64 k-points, bands at 1 k-point): 21 s on 16 vCPUs (AMD EPYC).", "HSE06 single point, 3 runs (cell with vacuum): from 2.4 min (14 atoms, 16 k-points) to 2.1 h (42 atoms, 4 k-points) on 16 vCPUs (AMD EPYC), summing to 2.3 h.", "Together these used 44 vCPU-hours.", "These runs were for 4 cuts of its faces together."]}}